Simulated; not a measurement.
{"formula": "K3BiNi2O6", "space_group": "C2/m", "property": "magnetic ground state among collinear orders", "method": {"name": "r²SCAN+U (U = 2.4 eV on Ni)", "program": "dft", "known_error": "On oxides and halides with a U in our tests, it told rightly whether a magnet has a net moment or is an antiferromagnet in 158 of 184, missed measured ordered moments by 0.3 μB on average, and gave an order to 10 of 11 that really have none. Its competing phases and elements may have used any of our builds. Put on one zero, their energies agreed within 0.13 meV per atom in nine of ten, but about one magnetic run in fifty ended in another state."}, "notes": ["The moments are spins alone, and a site's is that within a sphere whose radius is about 0.4 of its atom's shortest bond.", "A label such as O1 counts that element's sites, in the structure's order.", "The values with spin–orbit coupling rest on a further run, with no atom moved and the spins started along c. All the others leave it out.", "In our tests on oxides of divalent Mn or Ni, the gap in r²SCAN with a U was mostly too narrow, by up to 1.8 eV."], "caution": "Some of these results are doubtful; see the notes after them.", "values": {"magnetic_order": "antiferromagnetic", "kind_of_order_is_decided_in_this_method": true, "net_moment_μB_per_formula_unit": 0.0, "site_moments_μB": {"Ni": [1.71, -1.71], "O1": [0.08, -0.08], "O2": [0.08, -0.08, 0.0]}, "with_spin_orbit": {"sizes_of_spin_moments_μB": {"Ni": 1.71}}, "without_it_on_the_same_k_points": {"sizes_of_spin_moments_μB": {"Ni": 1.71}}, "list_of_orders": [{"order": "the ground state's order (spins opposed in 1/3 of the Ni–Ni pairs at 3.20 Å and 3/4 at 6.30 Å)", "energy_meV_per_magnetic_atom": -0.6}, {"order": "spins opposed in 1/3 of the Ni–Ni pairs at 3.20 Å and 1/4 at 6.30 Å", "energy_meV_per_magnetic_atom": -0.6}, {"order": "spins opposed in 1/3 of the Ni–Ni pairs at 3.20 Å and all at 6.30 Å", "energy_meV_per_magnetic_atom": -0.5}, {"order": "spins opposed in 1/3 of the Ni–Ni pairs at 3.20 Å and none at 6.30 Å", "energy_meV_per_magnetic_atom": -0.5}, {"order": "parallel spins", "energy_meV_per_magnetic_atom": 0}, {"order": "spins opposed in all of the Ni–Ni pairs at 3.20 Å and half at 6.30 Å", "energy_meV_per_magnetic_atom": 3.4}]}, "structure": {"cell": {"a": 5.535, "b": 9.598, "c": 6.297, "beta": 106.87}, "sites": [["K", "2a", 0, 0, 0], ["K", "4g", 0, 0.3258, 0], ["Bi", "2d", 0, 0.5, 0.5], ["Ni", "4h", 0, 0.1665, 0.5], ["O", "4i", 0.2292, 0, 0.6831], ["O", "8j", 0.2263, 0.3341, 0.6802]], "relaxed_in": "r²SCAN+U (U = 2.4 eV on Ni)", "starting_structure": "a calculated one from the Alexandria database"}, "ground_state": {"method": "r²SCAN+U", "program": "dft", "energy_above_hull_meV_per_atom": 4}, "notes_on_the_results": {"notes": ["By their coarse meshes of k-points, the list's energies can be several meV off.", "Spins are opposed in 1/3 of the Ni–Ni pairs at 3.20 Å. The spins form (1 1 −1) layers 1.4 to 2.8 Å apart, two up and two down.", "This is the lowest state found from 14 collinear starts. The list's distances and energies, per Ni, are from rougher runs with fewer k-points, on the structure relaxed from parallel spins. With the full k-points, and relaxed only where that promised a gain, this state lies 0.6 meV per Ni below parallel spins. Relaxing this order promised next to no gain, so its structure is the one to which the parallel start relaxed. The list leaves out further states, from −0.1 up."]}}